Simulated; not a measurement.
{"formula": "AgZnSb", "space_group": "Aem2", "property": "relaxed structure and formation energy", "method": {"name": "r²SCAN", "program": "dft", "known_error": "On compounds other than oxides and halides in our tests, it missed measured formation enthalpies by 0.06 eV per atom and volumes by 1.6% on average. Its competing phases and elements may have used any of our builds. Put on one zero, their energies agreed within 0.13 meV per atom in nine of ten, but about one magnetic run in fifty ended in another state."}, "notes": ["A learned potential took the relaxation's first steps, and DFT finished it. No distortion of lower symmetry was looked for, except any that an order of spins or orbitals brings, so the crystal may be unstable against one.", "The values with spin–orbit coupling rest on a further run, with no atom moved. All the others leave it out.", "The hull is built from a list of measured and predicted phases of these elements, in the same method. Most of those were relaxed by a learned potential and then loosely by DFT, which in a few left the potential's cell as it was.", "In our tests the cohesive energies of 22 transition metals missed by 0.4 eV per atom on average, and a compound carries its elements' errors in proportion.", "The states at the Fermi level are averaged over about 0.1 eV.", "The formation energy is relative to fcc Ag, hcp Zn and rhombohedral Sb."], "values": {"formation_energy_eV_per_atom": 0.008, "energy_above_hull_meV_per_atom": 76, "cohesive_energy_eV_per_atom": 2.29, "band_gap_eV": 0.0, "states_at_fermi_level_per_eV_per_atom": 0.05, "unenhanced_sommerfeld_coefficient_mJ_per_K2_per_mol_of_atoms": 0.13, "density_g_per_cm3": 7.05, "volume_Å3_per_atom": 23.16, "magnetic_order": "none", "formation_energy_with_spin_orbit_eV_per_atom": 0.01, "band_gap_with_spin_orbit_eV": 0.0, "states_at_fermi_level_with_spin_orbit_per_eV_per_atom": 0.06, "dimensions_of_bonding": 3, "is_polar": true, "nearest_neighbours_Å": {"Zn–Sb": 2.62, "Ag–Zn": 2.65}, "neighbours": {"Ag": "1 Zn at 2.65 Å, 2 Ag at 2.78 Å and 3 Sb (2 at 2.83 and 1 at 2.87 Å)", "Zn": "4 Sb (1 at 2.62, 1 at 2.71 and 2 at 2.90 Å), 1 Ag at 2.65 Å and 2 Zn at 2.82 Å", "Sb": "4 Zn (1 at 2.62, 1 at 2.71 and 2 at 2.90 Å) and 3 Ag (2 at 2.83 and 1 at 2.87 Å)"}, "lowest_mixture_of_other_formulas": [{"formula": "Ag2Zn", "space_group": "P-62m", "share_of_atoms": 0.5, "formation_energy_eV_per_atom": -0.038, "structure_is_from": "Alexandria"}, {"formula": "ZnSb2", "space_group": "P2_1/c", "share_of_atoms": 0.5, "formation_energy_eV_per_atom": -0.097, "structure_is_by_analogy": true}], "energy_above_that_mixture_meV_per_atom": 76}, "structure": {"cell": {"a": 7.609, "b": 4.824, "c": 7.571}, "sites": [["Ag", "4c", 0.0912, 0.25, 0], ["Zn", "4c", 0.4046, 0.25, 0.1539], ["Sb", "4c", 0.2847, 0.25, 0.478]], "relaxed_in": "r²SCAN", "before_relaxation": {"source": "a calculated one from the Alexandria database", "space_group": "Aem2", "cell": {"a": 7.667, "b": 4.87, "c": 7.7}, "sites": [["Ag", "4c", 0.0927, 0.25, 0], ["Zn", "4c", 0.4066, 0.25, 0.1563], ["Sb", "4c", 0.284, 0.25, 0.4774]]}}, "notes_on_the_results": {"notes": ["Another structure of this formula, one built by analogy with a form of MgAgSb, in space group F-43m, lies 90 meV per atom above the crystal.", "No lower state came from starting with parallel spins.", "Its electrons could fill whole bands, but these overlap the next by at least 0.87 eV."]}, "run_times": {"relaxation_and_ground_state": ["The learned potential PET-MAD, first guess at the structure, which DFT may not use (6 atoms): 13 s on 4 vCPUs (Intel Xeon).", "r²SCAN single point, 5 runs (6 atoms): from 9 s (256 k-points, light settings) to 19 s (640 k-points) on 4 vCPUs (AMD EPYC), summing to 67 s.", "r²SCAN relaxation (6 atoms, 256 k-points, 5 steps): 31 s on 4 vCPUs (AMD EPYC).", "r²SCAN single point with band energies (6 atoms, 405 k-points, bands at 246 k-points): 11 s on 16 vCPUs (AMD EPYC).", "r²SCAN single point with density of states (6 atoms, 144 k-points, 1,152-point k-mesh for the density of states): 32 s on 4 vCPUs (AMD EPYC).", "r²SCAN+SOC single point with density of states (6 atoms, 144 k-points, 1,152-point k-mesh for the density of states): 22 s on 16 vCPUs (AMD EPYC).", "Together these used 18 vCPU-minutes."]}}